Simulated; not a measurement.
{"fragment": "CH3N(C)CH2", "formula": "C3H5N", "face": "Ir(111)", "about": "Part of a network of reactions for the thermal atomic layer deposition of Ir on itself. The slab was cut from the crystal at rev-vdW-DF2's lattice (a = 3.859 Å), and is 11.1 Å thick, with its lowest 67% of atoms held. In rev-vdW-DF2's tests of this slab with Cl, CO and an adatom, a finer k-mesh than the energies' moved an energy of adsorption by up to 0.02 eV (1.0%), a wider cell (where the site was the same) by 0.05 eV (2.3%), and more held layers by 0.06 eV (2.9%), where the percentages are of those energies' mean size.", "method": "Plane-wave PAW DFT. rev-vdW-DF2 made the structures and vibrations, from starts that learned potentials proposed, and r²SCAN+rVV10, optB88-vdW and RPBE are single points on those structures. optB88-vdW is close kin to rev-vdW-DF2, so their agreement shows little, and RPBE has no dispersion, so it binds large fragments too weakly. A star marks what is adsorbed. Each fragment is alone in its cell on a clean face, where a film that grows is crowded and rough. Energies are electronic, with no zero-point energy unless they say so. The slab is Ir96, with its lowest 64 atoms held, in a cell of 1.03 nm² by 30 Å, with a dipole correction. Its k-mesh is 2×2 shifted for structures and 3×3 shifted for energies, which are extrapolated from a Gaussian smearing of 0.2 eV. Each energy had a search for lower electronic states. rev-vdW-DF2's also tested for a magnet, and the other methods have spin only where it found one. Free molecules and solids were relaxed in rev-vdW-DF2 too, in cells and meshes of their own, and each method has one cutoff for them and the slab. Atoms count as bonded within 1.22 times the sum of their covalent radii plus 0.1 Å, and hollows of different stacking aren't told apart. Wavenumbers are with the slab held still, so by the reduced mass the stretch of a bond to one of its atoms is too low, by up to about half where that atom is much the lighter.", "search": "The learned potential PET-MAD relaxed 112 starts, which were made by docking it at random sites. It then tried 64 changes to the lowest. Another learned potential relaxed 144 more starts. DFT relaxed 5 of the proposed structures.", "known_errors": ["Against 9 binding energies of H, O and small molecules on Ru, Rh and Ir, derived from measurements, the mean absolute error was 0.33 eV (29% of the mean size) in rev-vdW-DF2, 0.49 (43%) in r²SCAN+rVV10, 0.33 (29%) in optB88-vdW and 0.29 (25%) in RPBE. In rev-vdW-DF2, all of them were too strong. RPBE's error is mostly that of NH₃ and two alkanes, which it binds too weakly or not at all. In rev-vdW-DF2, 7 differences between them of over 0.2 eV (0.61 on average) were 25% off, and 100% had the right sign. So rev-vdW-DF2 missed our pass mark (0.2 eV and 25%, with differences under 50% off and 85% right in sign). Trends between faces are barely tested. No measured case had a halogen, a precursor or a large ligand, or was on Mo or a compound.", "A random 75 early fragments were searched again, about three times as hard and from another seed. In rev-vdW-DF2 that found a state over 0.1 eV lower (3% of a mean formation energy) in 6 of them, by at most 0.8 eV. The larger ones among them had had about 50 to 65 starts on PET-MAD, where later ones have 112."], "first_starts_that_became_something_else_on_PET-MAD": {"cyclo[CCH2N(CH3)]*": 3, "CH3NC* + CH2*": 1, "CH3NC* + CH* + H*": 1}, "formation_energy_eV": {"reaction": "3 CH4(g) + NH3(g) → CH3N(C)CH2* + 5 H2(g)", "rev-vdW-DF2": 2.58, "r²SCAN+rVV10": 2.79, "optB88-vdW": 2.68, "RPBE": 4.2, "range": "1.62 eV, 53% of their mean size (0.21 eV without RPBE)", "signs": "agree"}, "in_rev-vdW-DF2": {"bonded": "C to 3 Ir; N to 1 Ir; C to 1 Ir", "bonds_to_the_slab_Å": {"C1–Ir(s)": [1.96, 2.02, 2.11], "N2–Ir(s)": [2.19], "C3–Ir(s)": [2.13]}, "own_bonds_Å": {"C1–N2": 1.41, "N2–C3": 1.5, "C3–H4": 1.1, "C3–H5": 1.1, "N2–C6": 1.47, "C6–H7": 1.1, "C6–H8": 1.1, "C6–H9": 1.1}, "bader_charge_e": -0.31, "bader_charges_e": {"C1": -0.02, "N2": -0.97, "C3": 0.15, "H4": 0.04, "H5": 0.04, "C6": 0.31, "H7": 0.03, "H8": 0.05, "H9": 0.06}, "work_function_eV": {"clean": 5.75, "with_it": 4.67}, "d_band_centre_of_the_bonded_atoms_when_clean_eV": -2.13, "largest_move_of_a_slab_atom_Å": 0.17, "wavenumbers_cm-1": "127 165 207 226 331 349 366 492 571 672 722 795 961 1082 1089 1116 1160 1250 1383 1404 1427 1436 2941 2951 3022 3023 3052", "poses_and_their_eV_above_it_on_the_structures_mesh": [["C to 3 Ir; N to 1 Ir; C to 1 Ir", 0.0], ["C to 3 Ir; N to 1 Ir; C to 1 Ir", 0.07], ["C to 3 Ir; C to 1 Ir", 0.09], ["C to 3 Ir; C to 1 Ir", 0.19]], "structure_Å": "C1 0.00 0.00 1.22; N2 0.33 1.09 2.06; C3 1.80 1.41 2.14; H4 2.31 0.59 2.66; H5 1.88 2.35 2.69; C6 -0.52 1.46 3.20; H7 -0.18 0.91 4.09; H8 -0.43 2.54 3.37; H9 -1.56 1.20 2.96; Ir(s) -1.53 -0.74 0.14; Ir(s) 1.32 -0.82 0.02; Ir(s) -0.19 1.72 0.02; Ir(s) 2.56 1.62 0.16"}, "run_times": ["a search for a fragment's poses with the learned potential PET-MAD (105 atoms): 686 s on 16 vCPUs (AMD EPYC).", "relaxations with a learned potential, and not DFT (105 atoms): 26 s on one shared H100.", "rev-vdW-DF2 relaxation of a slab, 6 runs (96 to 105 atoms): 58 to 375 s each on 16 vCPUs (AMD EPYC, Intel Xeon).", "rev-vdW-DF2 single point on a slab, with a search for lower electronic states, 3 runs (96 to 105 atoms): 37 to 1,694 s each on 16 vCPUs (AMD EPYC, Intel Xeon).", "r²SCAN+rVV10 single point on a slab, with a search for lower electronic states, 2 runs (96 to 105 atoms): 276 to 333 s each on 16 vCPUs (AMD EPYC).", "optB88-vdW single point on a slab, with a search for lower electronic states, 2 runs (96 to 105 atoms): 70 to 207 s each on 16 vCPUs (AMD EPYC, Intel Xeon).", "RPBE single point on a slab, with a search for lower electronic states, 2 runs (96 to 105 atoms): 52 to 90 s each on 16 vCPUs (AMD EPYC).", "rev-vdW-DF2 force constants of an adsorbate by finite differences in the DFT code, 2 runs (105 atoms): 736 to 908 s each on 16 vCPUs (AMD EPYC)."]}